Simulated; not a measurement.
{"formula": "La4InSb2", "space_group": "I-42d", "property": "orbital make-up of the electronic states", "method": {"name": "r²SCAN+rVV10, with Löwdin's projections of the states", "program": "our DFT code", "known_error": "In our tests on 61 crystals, our DFT code and VASP agreed within 0.05 eV on a centre and 1 point on a share nine times in ten, but another choice of orbitals often changes a share by 10 to 60% of itself, and typically moves a centre by 0.1 eV, or by 0.3 for an early metal's d and 0.7 for a metal's p."}, "notes": ["Our DFT code projects the states on free atoms' orbitals, made orthogonal by Löwdin's method, and our own script averages over energy, so counts and shares are approximate.", "A shell's centre is the mean energy of the middle 80% of its filled states, over all its element's atoms, and its marks are the means around their 10% and 90% points. Its count includes its share of the bonds, so a formally empty shell has one too.", "Energies are from the Fermi level, and states are counted down to −12 eV, or −17 for La 5d, In 5s, In 5p, Sb 5s and Sb 5p. A shell may have gaps between its marks, so its centre is a mean and needn't be a level. Weight in a distant band can pull a mark far out, and the centre too.", "Densities of states are of both spins, and are converged to about 5%, except beside narrow peaks and in dips. Those at the Fermi level are averaged over about 0.1 eV, so beside a steep edge they take in its tail.", "The rest of the states lies in shells that aren't named, such as most elements' outer s, or in no orbital, as between the atoms. Most metals' empty p shells aren't projected on, so their neighbours' counts and shares take in part of that weight.", "The d shell of La is wide enough to take in part of the neighbours' states, so its weight in the filled states and at the Fermi level can be too high.", "The f shell of La is empty in the free atom, so its count is mixed in from other states, and its weight in the filled states and at the Fermi level depends much on the projection.", "These states are calculated without spin–orbit coupling, which would split In 5p and Sb 5p."], "caution": "The crystal's structure or ground state is in some doubt; see the notes after the results.", "values": {"filled_shells": {"La 5d": {"electrons_per_atom": 2.1, "centre_eV": -1.91, "lower_mark_eV": null, "upper_mark_eV": -0.3}, "La 4f": {"electrons_per_atom": 0.1, "centre_eV": -1.47, "lower_mark_eV": -3.8, "upper_mark_eV": -0.3}, "In 5s": {"electrons_per_atom": 1.2, "centre_eV": -5.25, "lower_mark_eV": -5.4, "upper_mark_eV": -4.0}, "In 5p": {"electrons_per_atom": 2.3, "centre_eV": -0.96, "lower_mark_eV": -2.6, "upper_mark_eV": -0.5}, "Sb 5s": {"electrons_per_atom": 1.5, "centre_eV": -9.29, "lower_mark_eV": -9.5, "upper_mark_eV": -8.9}, "Sb 5p": {"electrons_per_atom": 3.6, "centre_eV": -2.58, "lower_mark_eV": -3.4, "upper_mark_eV": -1.7}}, "states_at_the_fermi_level_per_eV_per_atom": 0.86, "mean_states_per_eV_per_atom_in_ranges_from_the_fermi_level": {"−1.5 to 0 eV": 0.66, "−0.3 to 0 eV": 0.5, "0 to 0.3 eV": 1.07, "0 to 1.5 eV": 1.25}, "shares_at_the_fermi_level_percent": {"La 5d": 81, "La 4f": 6, "In 5p": 4, "Sb 5p": 3, "the rest": 6}, "states_at_the_fermi_level_per_eV_per_atom_of_its_element": {"La 5d": 1.21, "La 4f": 0.088, "In 5s": 0.01, "In 5p": 0.26, "Sb 5s": 0.011, "Sb 5p": 0.09}}, "structure": {"cell": {"a": 9.695, "c": 9.803}, "sites": [["La", "16e", 0.0702, 0.1792, 0.304], ["In", "4a", 0, 0, 0], ["Sb", "8d", 0.3761, 0.25, 0.125]], "relaxed_in": "r²SCAN+rVV10", "starting_structure": "a calculated one, made by putting other elements into a structure from the Materials Project or the Crystallography Open Database and relaxing it with the learned potential PET-OMat"}, "ground_state": {"method": "r²SCAN+rVV10", "program": "our DFT code", "energy_above_hull_meV_per_atom": 21, "magnetic_order": "ferromagnetic", "kind_of_order_is_decided_in_this_method": false}, "notes_on_the_results": {"notes": ["Part of La 5d lies far down, among the s bands, which pull its lower mark down to −5.8 eV, so that isn't given as a value.", "Within 1.5 eV of the Fermi level the density of states, per eV and atom and averaged over about 0.1 eV, is highest (3.14) at the upper end of that range. Within 1.5 eV of the Fermi level it is lowest (0.14) at the lower end of that range.", "The remaining notes are on the crystal's structure and ground state.", "The magnetic order is undecided, since the lowest states are too close to rank with confidence. DFT often gives a metal weak moments that the real one lacks, so this one's may not be real."]}, "run_times": {"this_property": ["Our DFT code, r²SCAN+rVV10 single point with density of states (14 atoms, 5×5×5 k-mesh, 10×10×10 k-mesh for the density of states, spin-polarised): 3.1 min on 16 vCPUs (AMD EPYC)."]}}